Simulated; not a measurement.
{"formula": "C9H12N4O", "space_group": "P-1", "property": "electric field gradients and quadrupole couplings", "method": {"name": "r²SCAN+rVV10", "program": "dft", "known_error": "In our tests on 74 crystals, 83 quadrupole couplings of various elements lay typically 10% from the measured ones, and within 25% four times in five, though small ones can be far off."}, "notes": ["The gradients are for atoms at rest. Vzz is the tensor's principal value of largest size. A coupling is the size of eQVzz/h, for the isotope's tabulated quadrupole moment Q (Stone, IAEA, INDC(NDS)-0833, 2021). A site's number counts its element's sites in the structure's order.", "Our tests had no ²H, and no ¹⁴N in a molecule. Where water or a CH₃, NH₃ or NH₄ group turns, a measured coupling is an average, and can be far smaller.", "The remaining notes are on the crystal's structure and ground state.", "In a crystal of molecules, the gap in r²SCAN+rVV10 was typically 35 to 45% narrower than by G₀W₀ in our tests."], "caution": "Some of these results are doubtful; see the notes after them.", "structure": {"cell": {"a": 7.069, "b": 7.887, "c": 8.611, "alpha": 88.92, "beta": 75.75, "gamma": 72.89}, "sites": [["C", "2i", 0.0115, 0.2268, 0.2114], ["C", "2i", 0.0256, 0.7274, 0.9538], ["C", "2i", 0.0636, 0.0396, 0.6705], ["C", "2i", 0.1087, 0.6741, 0.3718], ["C", "2i", 0.134, 0.8431, 0.3187], ["C", "2i", 0.2506, 0.6281, 0.9399], ["C", "2i", 0.3262, 0.8666, 0.2713], ["C", "2i", 0.3441, 0.775, 0.6867], ["C", "2i", 0.3861, 0.7363, 0.851], ["H", "2i", 0.0204, 0.6507, 0.7159], ["H", "2i", 0.0192, 0.1489, 0.9722], ["H", "2i", 0.0749, 0.3497, -0.0119], ["H", "2i", 0.1636, 0.381, 0.5164], ["H", "2i", 0.1695, 0.1491, 0.2022], ["H", "2i", 0.2773, 0.5991, 0.0586], ["H", "2i", 0.2926, 0.4999, 0.8729], ["H", "2i", 0.3189, 0.1169, 0.668], ["H", "2i", 0.3559, 0.8617, 0.9186], ["H", "2i", 0.3771, 0.6503, 0.6171], ["H", "2i", 0.4379, 0.8514, 0.6176], ["H", "2i", 0.4524, 0.3364, 0.1658], ["O", "2i", 0.2396, 0.5369, 0.3929], ["N", "2i", 0.0951, 0.3078, 0.6014], ["N", "2i", 0.1267, 0.8707, 0.7054], ["N", "2i", 0.2033, 0.1293, 0.6104], ["N", "2i", 0.493, 0.8738, 0.23]], "relaxed_in": "r²SCAN+rVV10", "starting_structure": "a measured one from the Crystallography Open Database"}, "values": {"sites": {"C1": {"Vzz_1e21_V_per_m2": 3.33, "asymmetry": 0.2}, "C2": {"Vzz_1e21_V_per_m2": 0.66, "asymmetry": 0.79}, "C3": {"Vzz_1e21_V_per_m2": -1.85, "asymmetry": 0.95}, "C4": {"Vzz_1e21_V_per_m2": 2.59, "asymmetry": 0.66}, "C5": {"Vzz_1e21_V_per_m2": -2.27, "asymmetry": 0.6}, "C6": {"Vzz_1e21_V_per_m2": -0.56, "asymmetry": 0.61}, "C7": {"Vzz_1e21_V_per_m2": -3.74, "asymmetry": 0.04}, "C8": {"Vzz_1e21_V_per_m2": 3.53, "asymmetry": 0.2}, "C9": {"Vzz_1e21_V_per_m2": -0.79, "asymmetry": 0.88}, "H1": {"Vzz_1e21_V_per_m2": 2.64, "asymmetry": 0.06, "isotope": "2H", "quadrupole_coupling_size_MHz": 0.182, "highest_NQR_line_MHz": 0.139}, "H2": {"Vzz_1e21_V_per_m2": 2.74, "asymmetry": 0.02, "isotope": "2H", "quadrupole_coupling_size_MHz": 0.189, "highest_NQR_line_MHz": 0.143}, "H3": {"Vzz_1e21_V_per_m2": 2.77, "asymmetry": 0.02, "isotope": "2H", "quadrupole_coupling_size_MHz": 0.192, "highest_NQR_line_MHz": 0.145}, "H4": {"Vzz_1e21_V_per_m2": 2.48, "asymmetry": 0.25, "isotope": "2H", "quadrupole_coupling_size_MHz": 0.172, "highest_NQR_line_MHz": 0.139}, "H5": {"Vzz_1e21_V_per_m2": 2.73, "asymmetry": 0.09, "isotope": "2H", "quadrupole_coupling_size_MHz": 0.189, "highest_NQR_line_MHz": 0.146}, "H6": {"Vzz_1e21_V_per_m2": 2.78, "asymmetry": 0.02, "isotope": "2H", "quadrupole_coupling_size_MHz": 0.192, "highest_NQR_line_MHz": 0.145}, "H7": {"Vzz_1e21_V_per_m2": 2.66, "asymmetry": 0.02, "isotope": "2H", "quadrupole_coupling_size_MHz": 0.184, "highest_NQR_line_MHz": 0.139}, "H8": {"Vzz_1e21_V_per_m2": 2.6, "asymmetry": 0.23, "isotope": "2H", "quadrupole_coupling_size_MHz": 0.18, "highest_NQR_line_MHz": 0.145}, "H9": {"Vzz_1e21_V_per_m2": 2.71, "asymmetry": 0.02, "isotope": "2H", "quadrupole_coupling_size_MHz": 0.187, "highest_NQR_line_MHz": 0.141}, "H10": {"Vzz_1e21_V_per_m2": 2.6, "asymmetry": 0.05, "isotope": "2H", "quadrupole_coupling_size_MHz": 0.18, "highest_NQR_line_MHz": 0.137}, "H11": {"Vzz_1e21_V_per_m2": 2.74, "asymmetry": 0.09, "isotope": "2H", "quadrupole_coupling_size_MHz": 0.189, "highest_NQR_line_MHz": 0.146}, "H12": {"Vzz_1e21_V_per_m2": 2.77, "asymmetry": 0.03, "isotope": "2H", "quadrupole_coupling_size_MHz": 0.191, "highest_NQR_line_MHz": 0.145}, "O": {"Vzz_1e21_V_per_m2": -11.9, "asymmetry": 0.88, "isotope": "17O", "quadrupole_coupling_size_MHz": 7.35, "highest_NQR_line_MHz": 1.98}, "N1": {"Vzz_1e21_V_per_m2": -9.94, "asymmetry": 0.86, "Vzz_axis": "at 76° to the line to its nearest atom, an H", "isotope": "14N", "quadrupole_coupling_size_MHz": 4.91, "highest_NQR_line_MHz": 4.74}, "N2": {"Vzz_1e21_V_per_m2": -9.08, "asymmetry": 0.16, "Vzz_axis": "at 88° to its shortest bond (to C)", "isotope": "14N", "quadrupole_coupling_size_MHz": 4.49, "highest_NQR_line_MHz": 3.55}, "N3": {"Vzz_1e21_V_per_m2": -10.0, "asymmetry": 0.78, "Vzz_axis": "at 69° to the line to its nearest atom, an H", "isotope": "14N", "quadrupole_coupling_size_MHz": 4.96, "highest_NQR_line_MHz": 4.68}, "N4": {"Vzz_1e21_V_per_m2": -6.34, "asymmetry": 0.68, "Vzz_axis": "towards a neighbouring C", "isotope": "14N", "quadrupole_coupling_size_MHz": 3.13, "highest_NQR_line_MHz": 2.88}}}, "ground_state": {"method": "r²SCAN+rVV10", "program": "dft", "energy_above_hull_meV_per_atom": 203, "magnetic_order": "none"}, "notes_on_the_results": {"notes": ["By Löwdin's projections, N1's p orbital along the axis of Vzz holds 1.64 electrons, and the two across it 1.16 each on average; N2's p orbital along the axis of Vzz holds 1.58 electrons, and the two across it 1.18 each on average; N3's p orbital along the axis of Vzz holds 1.64 electrons, and the two across it 1.15 each on average. These counts move charge from anions to cations, so they compare only between sites with like neighbours, and to about 0.03 electron. In our tests such counts followed large changes of a gradient, but not always those of about 10%.", "Where the asymmetry is near 1, Vzz's sign and axis say little.", "The remaining notes are on the crystal's structure and ground state.", "Its volume ends 6% smaller than in the measured structure from which it began. The calculation leaves out thermal and zero-point expansion."]}, "run_times": {"this_property": ["r²SCAN+rVV10 single point with electric field gradients (52 atoms, 96 k-points): 18 s on 16 vCPUs (Intel Xeon).", "r²SCAN+rVV10 single point (52 atoms, 96 k-points): 46 s on 16 vCPUs (Intel Xeon).", "Together these used 17 vCPU-minutes."]}}